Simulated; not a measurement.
{"formula": "FeCr2Ti3(PO4)6", "space_group": "P1", "property": "magnetic ground state among collinear orders", "method": {"name": "r²SCAN+U (U = 2.5 eV on Fe, 1 eV on Cr and 1.4 eV on Ti)", "program": "dft", "known_error": "On oxides and halides with a U in our tests, it told rightly whether a magnet has a net moment or is an antiferromagnet in 158 of 184, missed measured ordered moments by 0.3 μB on average, and gave an order to 10 of 11 that really have none. Its competing phases and elements may have used any of our builds. Put on one zero, their energies agreed within 0.13 meV per atom in nine of ten, but about one magnetic run in fifty ended in another state."}, "notes": ["The moments are spins alone, and a site's is that within a sphere whose radius is about 0.4 of its atom's shortest bond.", "A label such as Cr1 counts that element's sites, in the structure's order.", "In our tests on oxides, the gap in r²SCAN with a U missed measured ones by 0.5 eV on average, and was about as often too wide as too narrow.", "With a U, an order of the d orbitals can distort a crystal far more than it really does."], "caution": "Some of these results are doubtful; see the notes after them.", "structure": {"cell": {"a": 8.433, "b": 8.438, "c": 8.612, "alpha": 118.36, "beta": 91.71, "gamma": 118.9}, "sites": [["Fe", "1a", 0, 0, 0], ["Cr", "1a", 0.14, 0.718, 0.8621], ["Cr", "1a", 0.6413, 0.7139, 0.3563], ["Ti", "1a", 0.2817, 0.4208, 0.7116], ["Ti", "1a", 0.4956, 0.0029, 0.5039], ["Ti", "1a", 0.7858, 0.4135, 0.2072], ["P", "1a", 0.0945, 0.9141, 0.5989], ["P", "1a", 0.191, 0.5028, 0.1052], ["P", "1a", 0.3985, 0.229, 0.3241], ["P", "1a", 0.5875, 0.9129, 0.8181], ["P", "1a", 0.6886, 0.4959, 0.8935], ["P", "1a", 0.8899, 0.1927, 0.3947], ["O", "1a", 0.0238, 0.5105, 0.1699], ["O", "1a", 0.0543, 0.3761, 0.5853], ["O", "1a", 0.1003, 0.8795, 0.7557], ["O", "1a", 0.1363, 0.1398, 0.6671], ["O", "1a", 0.1729, 0.2969, 0.0481], ["O", "1a", 0.1899, 0.5355, 0.9419], ["O", "1a", 0.2383, 0.0428, 0.1403], ["O", "1a", 0.2475, 0.8986, 0.5137], ["O", "1a", 0.341, 0.3487, 0.4867], ["O", "1a", 0.3867, 0.6961, 0.2685], ["O", "1a", 0.3903, 0.7401, 0.8094], ["O", "1a", 0.4844, 0.1345, 0.3844], ["O", "1a", 0.5225, 0.5165, 0.8541], ["O", "1a", 0.5491, 0.884, 0.6275], ["O", "1a", 0.5577, 0.4066, 0.3017], ["O", "1a", 0.6298, 0.2662, 0.7404], ["O", "1a", 0.6365, 0.1362, 0.9824], ["O", "1a", 0.709, 0.5252, 0.0849], ["O", "1a", 0.7299, 0.0305, 0.4323], ["O", "1a", 0.742, 0.8794, 0.8408], ["O", "1a", 0.8254, 0.3139, 0.3491], ["O", "1a", 0.8788, 0.6591, 0.8959], ["O", "1a", 0.8968, 0.7403, 0.4392], ["O", "1a", 0.9402, 0.0644, 0.2426]], "relaxed_in": "r²SCAN+U (U = 2.5 eV on Fe, 1 eV on Cr and 1.4 eV on Ti)", "starting_structure": "a calculated one from the Materials Project"}, "values": {"magnetic_order": "ferromagnetic", "kind_of_order_is_decided_in_this_method": false, "net_moment_μB_per_formula_unit": 12.0, "magnetisation_T": 0.31, "site_moments_μB": {"Fe": 3.46, "Cr1": 3.19, "Cr2": 3.25, "Ti1": 0.03, "O7": 0.04}, "list_of_orders": [{"order": "parallel spins", "energy_meV_per_magnetic_atom": 0}, {"order": "spins opposed in none of the Cr1–Fe pairs at 2.93 Å, 1/3 of the Cr2–Fe pairs at 4.99 Å and half of the Cr1–Cr2 pairs at 5.94 Å", "energy_meV_per_magnetic_atom": 0.1}, {"order": "spins opposed in none of the Cr1–Fe pairs at 2.93 Å, 2/3 of the Cr2–Fe pairs at 4.99 Å and half of the Cr1–Cr2 pairs at 5.94 Å", "energy_meV_per_magnetic_atom": 0.1}, {"order": "spins opposed in all of the Cr1–Fe pairs at 2.93 Å, 2/3 of the Cr2–Fe pairs at 4.99 Å and all of the Cr1–Cr2 pairs at 5.94 Å", "energy_meV_per_magnetic_atom": 4.8}, {"order": "Cr opposed to Fe (spins opposed in all of the Cr1–Fe pairs at 2.93 Å, all of the Cr2–Fe pairs at 4.99 Å and none of the Cr1–Cr2 pairs at 5.94 Å)", "energy_meV_per_magnetic_atom": 5.5}]}, "ground_state": {"method": "r²SCAN+U", "program": "dft", "energy_above_hull_meV_per_atom": 48}, "notes_on_the_results": {"notes": ["By their coarse meshes of k-points, the list's energies can be several meV off.", "The crystal's relaxation began in space group R3 with 36 atoms in the primitive cell, and didn't keep that symmetry.", "The magnetic order is undecided, since the lowest states are too close to rank with confidence. One of them has opposed spins and no net moment, and the values are for another.", "This is the lowest state found from 32 collinear starts. The list's distances and energies, per Fe or Cr atom, are from rougher runs with fewer k-points, on the structure relaxed from parallel spins. With the full k-points, and relaxed only where that promised a gain, the best other state lies 0.1 meV per Fe or Cr atom higher. The list leaves out further states, from +0.3 up.", "The electrons with a U may settle in several states, and this is the lowest that a search found in this cell. The orbitals with a U have less symmetry than the starting structure, and the atoms were free to follow. A run that starts from free atoms' orbitals, with high parallel spins, ends instead in a metal. That lies 15 meV per atom above the lowest state that a search of the orbitals finds, with both on a starting guess that a learned potential had relaxed and DFT hadn't."]}}